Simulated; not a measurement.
{"formula": "K2NpPuBr8", "space_group": "P-1", "property": "effective masses", "method": {"name": "r²SCAN+rVV10 without spin–orbit coupling or phonons, as the bare bands' conductivity masses, averaged over each edge's carriers at 300 K", "program": "The DFT code and BoltzTraP2 26.3.1"}, "notes": ["A carrier's mass is the harmonic mean over directions.", "The distance to the next band is the least at one k-point, among the states within 0.1 eV of the edge.", "A density-of-states mass is that of one band with both spins which would hold as many carriers.", "The moments are held in their order, which a real crystal may have lost at 300 K. Another order, even of nearly the same energy, can halve or double a heavy mass.", "Values are capped at 50 mₑ. A heavier mass is only rough, and the interpolation's noise can make it far too light.", "In reality an actinide's 5f bands are much changed by spin–orbit coupling and by correlation, which are left out, so the figures for any edge that is made of them are only a rough guide.", "Coordinates of k are in the reciprocal axes of the conventional cell.", "The remaining notes are on the crystal's structure and ground state.", "A partly filled 5f shell has several states in r²SCAN, and a calculation can end in one that is up to 0.1 eV per atom above the lowest, with another gap and another ranking of the magnetic orders.", "The ground state's moments on neptunium and plutonium are the spins alone, without the orbital moments that spin–orbit coupling brings. The real moments on neptunium and plutonium, and their order, may be quite different, or they may vanish.", "r²SCAN puts the filled 5f levels of neptunium and plutonium too high and the empty ones too low, so the real gap may be much wider than r²SCAN's, as it was by 1.5 to 2 eV in our tests of three dioxides.", "r²SCAN+rVV10 can choose the wrong magnetic order, or give one to a crystal that really has none."], "caution": "Some of these results are doubtful; see the notes after them.", "structure": {"cell": {"a": 6.672, "b": 7.507, "c": 8.921, "alpha": 88.76, "beta": 92.53, "gamma": 91}, "sites": [["K", "2i", 0.5229, 0.5019, 0.252], ["Np", "1a", 0, 0, 0], ["Pu", "1b", 0, 0, 0.5], ["Br", "2i", 0.2336, 0.8554, 0.2607], ["Br", "2i", 0.2515, 0.8833, 0.7589], ["Br", "2i", 0.2262, 0.3229, 1.0065], ["Br", "2i", 0.2217, 0.3201, 0.4809]], "relaxed_in": "r²SCAN+rVV10", "starting_structure": "a calculated one from the Alexandria database"}, "values": {"electron_mass_mₑ": "over 50", "electron_masses_by_direction_mₑ": {"at 22° from [1−10]": "over 50", "at 18° from c": "over 50", "at 18° from [110]": "over 50"}, "electron_density_of_states_mass_mₑ": 17, "effective_density_of_conduction_states_at_300_K_per_cm3": 1.7e+21, "conduction_bottom_at": "zone-boundary point k = (0.5, 0, 0)", "distance_to_the_next_conduction_band_of_its_spin_eV": 0.15, "distance_to_the_conduction_bottom_of_the_other_spin_eV": 1.63, "hole_mass_mₑ": 49, "hole_masses_by_direction_mₑ": {"at 5° from [110]": 26, "at 6° from c": 47, "at 7° from [1−10]": "over 50"}, "hole_density_of_states_mass_mₑ": 9.3, "effective_density_of_valence_states_at_300_K_per_cm3": 7.2e+20, "valence_top_at": "Γ", "distance_to_the_next_valence_band_of_its_spin_eV": 0.1, "distance_to_the_valence_top_of_the_other_spin_eV": 1.8}, "ground_state": {"method": "r²SCAN+rVV10", "program": "dft", "energy_above_hull_meV_per_atom": 94, "magnetic_order": "ferromagnetic", "kind_of_order_is_decided_in_this_method": false}, "notes_on_the_results": {"notes": ["The conduction band comes within 0.02 eV of its bottom at Γ too.", "Electrons, whose edge lies at the zone-boundary point k = (0.5, 0, 0): 680 mₑ at 22° from [1−10], 850 at 18° from c and 1800 at 18° from [110], with a harmonic mean of 930. Their band comes within 0.02 eV of that edge at Γ, where the gap counts as direct. Their density-of-states mass, that of one band with both spins which would hold as many carriers as all their valleys do, is 16.9 mₑ. At the edge's own wavevector, the next band of its spin lies 0.15 eV higher. Among the states within 0.1 eV of the edge, that vertical distance is no smaller. The other spin's edge lies about 1.63 eV higher.", "Holes, whose edge lies at Γ: 26.5 mₑ at 5° from [110], 46.9 at 6° from c and 380 at 7° from [1−10], with a harmonic mean of 48.6. Their density-of-states mass, that of one band with both spins which would hold as many carriers as all their valleys do, is 9.34 mₑ. At the edge's own wavevector, the next band of its spin lies 0.16 eV lower. Among the states within 0.1 eV of the edge, that vertical distance falls to about 0.10 eV. The other spin's edge lies about 1.80 eV lower.", "The gap of these bands, 0.76 eV, is well under HSE06's, 2.68, so their edges may be other states than the real ones, or have other shapes.", "The remaining notes are on the crystal's structure and ground state.", "The magnetic order is undecided, since the lowest states are too close to rank with confidence."], "on_the_method": {"known_error": "We have no test on magnets or on bands as narrow as its electrons' and holes', whose masses depend strongly on the functional, and whose real carriers often hop as small polarons."}}, "run_times": {"this_property": ["r²SCAN+rVV10 single point with band energies, 5 runs (12 atoms, 96 k-points, spin-polarised): from 7.0 min (bands at 134 k-points) to 8.7 min (bands at 320 k-points) on 16 vCPUs (Intel Xeon), summing to 40 min.", "BoltzTraP2, band interpolation and Boltzmann transport (12 atoms, 8 bands, 159 irreducible k-points): 3 s on 4 vCPUs (Intel Xeon).", "Together these used 11 vCPU-hours."]}}